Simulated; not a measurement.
{"formula": "La2Pd3AuAl4", "space_group": "P-4m2", "property": "optical response and colour of a metal", "method": {"name": "r²SCAN", "program": "dft", "known_error": "In our tests on 21 metals, its reflectance near 633 nm missed the measured one by 4 percentage points in the median, but by 19 to 28 in copper, TiN and AuAl₂, and in an earlier test by 38 in VN."}, "notes": ["The spectrum is that of independent particles, without local fields or spin–orbit coupling. The free electrons' damping isn't calculated, but taken as 0.1 eV. The transitions between bands are smeared by 0.1 eV, and their lifetimes, which would smooth peaks and dips, are left out.", "A reflectance is a flat surface's at normal incidence, and the colour is that of its mirror reflection in daylight. They and ε are means over polarisations. The film is free-standing and has that mean ε, and the sunlight is AM1.5G. The sphere is far smaller than the wavelength, and a value for a range is a mean over photon energy.", "r²SCAN misplaces the f levels of La, so the transitions from or to them are unreliable.", "The lowest plasmon is taken as the first energy at which ε₁ rises through zero with an ε₂ under 2, or under 5 if that zero is sharp. The strongest peak of energy loss can lie far higher. Over 8 eV ε₁ often grazes zero, so the plasmon can be many eV wide, and another zero could have counted. Its energy hasn't been tested against measurement."], "values": {"unscreened_plasma_energy_of_free_electrons_eV": 4.36, "least_unscreened_plasma_energy_over_polarisations_eV": 3.12, "polarisation_of_plasmon_and_onset": "across c", "lowest_plasmon_eV": 12.27, "interband_onset_eV": null, "reflectance_percent": {"450 nm": 53, "550 nm": 58, "633 nm": 65, "650 nm": 65}, "permittivity_at_633_nm": {"ε1": -9.0, "ε2": 13}, "interband_ε2": {"0.5 eV": 84, "0.75 eV": 46, "1 eV": 31, "1.25 eV": 24, "1.5 eV": 16, "2 eV": 12, "3 eV": 4.8, "5 eV": 6.5}, "plasmonic_quality_−ε1/ε2_at_633_nm": 0.71, "colour_CIELAB": {"L*": 81, "a*": 1, "b*": 6, "C*": 6}, "sunlight_absorbed_by_an_opaque_piece_percent": 34, "daylight_through_a_10_nm_film_percent": 36, "width_of_hyperbolic_range_eV": 0.0, "absorption_of_a_small_sphere_in_water_um2_per_um3": {"400 to 700 nm": 32, "700 to 1350 nm": 5.2}, "mean_interband_ε2_from_800_to_2500_nm": 37}, "structure": {"cell": {"a": 4.44, "c": 10.171}, "sites": [["La", "2g", 0, 0.5, 0.2492], ["Pd", "1a", 0, 0, 0], ["Pd", "2g", 0, 0.5, 0.6262], ["Au", "1b", 0.5, 0.5, 0], ["Al", "1c", 0.5, 0.5, 0.5], ["Al", "1d", 0, 0, 0.5], ["Al", "2g", 0, 0.5, 0.8728]], "relaxed_in": "r²SCAN", "starting_structure": "a calculated one from the Alexandria database"}, "ground_state": {"method": "r²SCAN", "program": "dft", "energy_above_hull_meV_per_atom": 31, "magnetic_order": "none"}, "notes_on_the_results": {"notes": ["The free electrons' plasma energy is 4.36 eV (4.9 across c and 3.1 along c). The plasmon is given for light polarised across c, where the crystal conducts best. That polarisation's ε₁ first rises through zero at 3.18 eV, but with an ε₂ of 4.2 that is too damped to count as a plasmon. With such a loss a zero counts only if its width is under a fifth of its energy, and this one's width is 0.77 eV. The lowest zero that is sharp, or has little loss, is the plasmon at 12.27 eV.", "Up to 8 eV, the mean ε₂ of the transitions between bands has a local peak of 8.2 at 4.5 eV. For light polarised across c, the ε₂ of the transitions between bands is already over 1 at 0.3 eV, the lowest energy that is looked at, so no onset is given. A clear window, in which it stays under 1 just above the plasmon, is looked for only where the plasmon lies under 5 eV.", "At 633 nm, depending on the polarisation, it reflects 63% across c and 68% along c, a contrast of 5 points.", "Between 0.5 and 5 eV, a small sphere of it in water absorbs with its most prominent peak at 2.96 eV, where its cross-section for each volume is 61 μm² per μm³ and ε is −2.7 + 4.4i for the polarisation that absorbs most. The sphere's plasmon needs ε₁ near −3.5 and a small ε₂.", "From 4.75 eV to 5.53 eV, ε₁ is negative for one polarisation and positive for another, and that is the widest of several such stretches. But to count as hyperbolic it has to be larger in size than ε₂ in both, and no such range is 0.05 eV wide. Within that stretch it comes nearest at 5.15 eV, where ε is −1.1 + 6.1i across c and 1.1 + 6.0i along c."]}, "run_times": {"this_property": ["r²SCAN single point with independent-particle optics (10 atoms, 294 k-points, 147-point k-mesh for the optics, 155 bands, k·p interpolation between the k-points): 1.8 min on 4 vCPUs (AMD EPYC)."]}}